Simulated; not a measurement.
{"formula": "Zn2GeSe4", "space_group": "I-42m", "property": "phonon spectrum", "method": {"name": "harmonic phonons by finite displacements in r²SCAN", "program": "The DFT code for the forces and phonopy 4.13 for the interpolation, with our own scripts for the force constants and sums", "known_error": "In our tests of r²SCAN on insulators without moments, the highest optical frequency at Γ, without any longitudinal shift, was typically 1.3% from the measured one (91 crystals) and the entropy at 298 K 1.2% (62), with nine in ten within about 6 and 4%, but one soft polar mode was 30% too low."}, "notes": ["The force constants are from frozen waves at 4 distinct wavevectors, on a superlattice that is at least 11 Å across.", "The LO–TO splitting is from Born charges and ε∞ found by perturbation theory with r²SCAN.", "The optical frequencies at Γ are without the shift of the longitudinal modes.", "The sums over the modes are given whether or not the crystal survives to each temperature, and leave out anharmonicity and thermal expansion.", "An instability between the calculated wavevectors could be missed, as could a weak one to a uniform strain.", "The Debye temperature is that of a Debye spectrum with the same mean frequency, and can lie far from the usual one, which rests on the sound waves.", "The dispersion's lines are in the reciprocal axes of the conventional cell, and run from Γ up to the wave that doubles the primitive cell. A point with * is interpolated, which is least sure for the lowest branches, and can make a real mode imaginary. At ζ = 0 the longitudinal modes have their shift for that direction.", "Wavevectors q are in the reciprocal axes of the conventional cell.", "The remaining notes are on the crystal's structure and ground state.", "The gap in r²SCAN is typically 20 to 30% too narrow, by our tests."], "values": {"has_imaginary_modes": false, "highest_frequency_cm-1": 291, "optical_frequencies_at_gamma_cm-1": [76, 76, 87, 100, 100, 134, 138, 177, 192, 192, 198, 207, 209, 209, 226, 253, 277, 277], "highest_longitudinal_frequency_at_gamma_cm-1": 291, "frequencies_at_zone_boundary_cm-1": {"q = (1/2, 0, 1/2)": [45, 58, 67, 76, 83, 86, 88, 99, 127, 145, 151, 186, 189, 203, 207, 213, 222, 226, 257, 283, 290], "q = (1/2, 1/2, 0)": [46, 56, 64, 66, 67, 79, 91, 96, 136, 150, 178, 186, 188, 201, 207, 211, 217, 222, 260, 283, 287], "q = (0, 0, 1)": [63, 63, 72, 72, 72, 80, 80, 93, 114, 126, 186, 190, 190, 198, 207, 213, 213, 231, 272, 288, 288]}, "dispersion_cm-1": {"(ζ, 0, 0)": {"ζ = 0": [0, 0, 0, 76, 78, 87, 100, 101, 134, 137, 177, 191, 192, 198, 207, 209, 226, 228, 253, 277, 291], "ζ = 1/4*": [32, 39, 46, 72, 79, 84, 97, 98, 133, 136, 170, 188, 194, 196, 209, 209, 225, 229, 253, 279, 290], "ζ = 1/2*": [54, 60, 63, 68, 83, 89, 90, 95, 127, 144, 154, 185, 191, 203, 209, 209, 222, 227, 258, 283, 289], "ζ = 3/4*": [64, 66, 67, 74, 78, 81, 81, 94, 119, 134, 170, 185, 190, 207, 208, 212, 218, 225, 267, 286, 289], "ζ = 1": [63, 63, 72, 72, 72, 80, 80, 93, 114, 126, 186, 190, 190, 198, 207, 213, 213, 231, 272, 288, 288]}, "(ζ, ζ, 0)": {"ζ = 0": [0, 0, 0, 76, 78, 87, 100, 101, 134, 137, 177, 191, 192, 198, 207, 209, 226, 228, 253, 277, 291], "ζ = 1/8*": [23, 28, 36, 75, 78, 83, 99, 99, 134, 137, 173, 190, 193, 196, 209, 209, 225, 228, 253, 279, 290], "ζ = 1/4*": [42, 54, 61, 71, 76, 78, 92, 95, 132, 140, 170, 188, 193, 196, 209, 213, 222, 227, 255, 282, 287], "ζ = 3/8*": [50, 60, 65, 68, 70, 82, 83, 96, 134, 146, 174, 186, 190, 199, 209, 215, 215, 224, 258, 284, 285], "ζ = 1/2": [46, 56, 64, 66, 67, 79, 91, 96, 136, 150, 178, 186, 188, 201, 207, 211, 217, 222, 260, 283, 287]}, "(0, 0, ζ)": {"ζ = 0": [0, 0, 0, 76, 76, 87, 100, 100, 137, 138, 177, 191, 191, 207, 209, 209, 213, 226, 273, 277, 277], "ζ = 1/4*": [20, 20, 30, 75, 75, 85, 98, 98, 132, 140, 179, 192, 192, 200, 210, 210, 220, 224, 273, 279, 279], "ζ = 1/2*": [39, 39, 58, 74, 74, 80, 92, 92, 125, 138, 184, 191, 191, 191, 211, 211, 220, 227, 273, 283, 283], "ζ = 3/4*": [55, 55, 74, 74, 74, 81, 85, 85, 118, 131, 187, 190, 190, 192, 213, 213, 213, 230, 273, 287, 287], "ζ = 1": [63, 63, 72, 72, 72, 80, 80, 93, 114, 126, 186, 190, 190, 198, 207, 213, 213, 231, 272, 288, 288]}}, "density_of_states": {"bin_width_cm-1": 20, "percent_of_modes": [0, 1, 8, 15, 14, 0, 6, 4, 3, 11, 15, 7, 3, 2, 9]}, "mean_frequency_cm-1": 157, "mean_frequency_by_element_cm-1": {"Zn": 144, "Ge": 203, "Se": 152}, "debye_temperature_of_the_mean_frequency_K": 301, "widest_gap_cm-1": 22, "branch_groups": [{"branches": 8, "range_cm-1": [0, 101], "kinetic_energy_percent": {"Se": 56, "Zn": 34, "Ge": 10}}, {"branches": 10, "range_cm-1": [114, 231], "kinetic_energy_percent": {"Se": 64, "Zn": 32}}, {"branches": 3, "range_cm-1": [253, 291], "kinetic_energy_percent": {"Ge": 60, "Se": 38}}], "zero_point_energy_meV_per_atom": 29.2, "vibrational_free_energy_meV_per_atom": {"50 K": 28, "100 K": 24, "200 K": 2, "298 K": -30, "600 K": -173, "1000 K": -422}, "vibrational_entropy_J_per_K_mol_atoms": {"50 K": 4.9, "100 K": 13.5, "200 K": 27.1, "298 K": 36.2, "600 K": 53.1, "1000 K": 65.7}, "isochoric_heat_capacity_J_per_K_mol_atoms": {"50 K": 8.5, "100 K": 16.4, "200 K": 22.1, "298 K": 23.6, "600 K": 24.6, "1000 K": 24.8}, "isochoric_specific_heat_at_298_K_J_per_g_K": 0.318, "mean_on_site_force_constant_N_per_m": {"Zn": 96, "Ge": 215, "Se": 131}, "rms_displacement_along_one_axis_at_298_K_Å": {"Zn": 0.114, "Ge": 0.097, "Se": 0.102}, "rms_displacement_along_one_axis_at_0_K_Å": {"Zn": 0.049, "Ge": 0.041, "Se": 0.044}, "rms_displacement_by_axis_at_298_K_Å": {"Zn": {"c": 0.115, "perpendicular to c": 0.113}, "Ge": {"c": 0.087, "perpendicular to c": 0.101}, "Se": {"c": 0.104, "perpendicular to c": 0.101}}}, "structure": {"cell": {"a": 5.699, "c": 10.571}, "sites": [["Zn", "4d", 0, 0.5, 0.25], ["Ge", "2a", 0, 0, 0], ["Se", "8i", 0.2484, 0.2484, 0.3833]], "relaxed_in": "r²SCAN", "starting_structure": "a calculated one from the Materials Project"}, "ground_state": {"method": "r²SCAN", "program": "dft", "energy_above_hull_meV_per_atom": 10, "magnetic_order": "none"}, "notes_on_the_results": {"notes": ["The zone's boundary is listed only where a wave doubles the cell. The softest mode there has 56% of its kinetic energy on Se, 27% on Zn and 17% on Ge."]}, "run_times": {"this_property": ["r²SCAN single point, 9 runs (7 atoms, 128 k-points): 10 to 22 s each on 4 vCPUs (AMD EPYC), summing to 2.8 min.", "r²SCAN single point, 21 runs (14 atoms, 64 k-points): 13 to 21 s each on 16 vCPUs (AMD EPYC), summing to 5.4 min.", "r²SCAN DFPT permittivity and Born charges with their ground state (7 atoms, 5×5×5 k-mesh, further k-points of its own for the field's response): 44 s on 4 vCPUs (AMD EPYC 9R45).", "phonopy, phonon spectrum and thermal properties from given force constants (7 atoms): 2 s on 4 vCPUs (AMD EPYC).", "phonopy, phonon density of states from given force constants (7 atoms): 2 s on 4 vCPUs (AMD EPYC).", "phonopy, phonon dispersion from given force constants (7 atoms): 2 s on 4 vCPUs (AMD EPYC).", "Together these used 1.7 vCPU-hours."]}}